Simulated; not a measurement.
{"formula": "La2Pt4SnSb3", "space_group": "P-4m2", "property": "optical response and colour of a metal", "method": {"name": "r²SCAN", "program": "dft", "known_error": "In our tests on 21 metals, its reflectance near 633 nm missed the measured one by 4 percentage points in the median, but by 19 to 28 in copper, TiN and AuAl₂, and in an earlier test by 38 in VN."}, "notes": ["The spectrum is that of independent particles, without local fields or spin–orbit coupling. The free electrons' damping isn't calculated, but taken as 0.1 eV. The transitions between bands are smeared by 0.1 eV, and their lifetimes, which would smooth peaks and dips, are left out.", "A reflectance is a flat surface's at normal incidence, and the colour is that of its mirror reflection in daylight. They and ε are means over polarisations. The film is free-standing and has that mean ε, and the sunlight is AM1.5G. The sphere is far smaller than the wavelength, and a value for a range is a mean over photon energy.", "r²SCAN misplaces the f levels of La, so the transitions from or to them are unreliable.", "The lowest plasmon is taken as the first energy at which ε₁ rises through zero with an ε₂ under 2, or under 5 if that zero is sharp. The strongest peak of energy loss can lie far higher. Over 8 eV ε₁ often grazes zero, so the plasmon can be many eV wide, and another zero could have counted. Its energy hasn't been tested against measurement."], "values": {"unscreened_plasma_energy_of_free_electrons_eV": 4.05, "least_unscreened_plasma_energy_over_polarisations_eV": 3.05, "polarisation_of_plasmon_and_onset": "across c", "lowest_plasmon_eV": 13.45, "interband_onset_eV": null, "reflectance_percent": {"450 nm": 44, "550 nm": 51, "633 nm": 49, "650 nm": 48}, "permittivity_at_633_nm": {"ε1": 3.6, "ε2": 18}, "interband_ε2": {"0.5 eV": 45, "0.75 eV": 30, "1 eV": 22, "1.25 eV": 16, "1.5 eV": 15, "2 eV": 18, "3 eV": 12, "5 eV": 7.9}, "colour_CIELAB": {"L*": 76, "a*": -3, "b*": 6, "C*": 6}, "sunlight_absorbed_by_an_opaque_piece_percent": 47, "daylight_through_a_10_nm_film_percent": 27, "width_of_hyperbolic_range_eV": 0.0, "absorption_of_a_small_sphere_in_water_um2_per_um3": {"400 to 700 nm": 17, "700 to 1350 nm": 7.3}, "mean_interband_ε2_from_800_to_2500_nm": 23}, "structure": {"cell": {"a": 4.642, "c": 10.611}, "sites": [["La", "2g", 0, 0.5, 0.2368], ["Pt", "1a", 0, 0, 0], ["Pt", "1b", 0.5, 0.5, 0], ["Pt", "2g", 0, 0.5, 0.6266], ["Sn", "1c", 0.5, 0.5, 0.5], ["Sb", "1d", 0, 0, 0.5], ["Sb", "2g", 0, 0.5, 0.872]], "relaxed_in": "r²SCAN", "starting_structure": "a calculated one from the Alexandria database"}, "ground_state": {"method": "r²SCAN", "program": "dft", "energy_above_hull_meV_per_atom": 34, "magnetic_order": "none"}, "notes_on_the_results": {"notes": ["The free electrons' plasma energy is 4.05 eV (4.5 across c and 3.1 along c). The plasmon is given for light polarised across c, where the crystal conducts best. That polarisation's ε₁ first rises through zero at 1.35 eV, but with an ε₂ of 17 that is too damped to count as a plasmon. The lowest zero that is sharp, or has little loss, is the plasmon at 13.45 eV.", "For light polarised across c, the ε₂ of the transitions between bands is already over 1 at 0.3 eV, the lowest energy that is looked at, so no onset is given. A clear window, in which it stays under 1 just above the plasmon, is looked for only where the plasmon lies under 5 eV.", "At 633 nm, depending on the polarisation, it reflects 50% across c and 47% along c, a contrast of 3 points.", "The absorption of a small sphere of it in water has no strong, clear peak between 0.5 and 5 eV, but rises to 51 μm² per μm³ by 5 eV. The sphere's plasmon needs ε₁ near −3.5 and a small ε₂.", "From 4.94 eV to 5.74 eV, ε₁ is negative for one polarisation and positive for another, and that is the widest of several such stretches. But to count as hyperbolic it has to be larger in size than ε₂ in both, and no such range is 0.05 eV wide. Within that stretch it comes nearest at 5.52 eV, where ε is 2.0 + 9.1i across c and −0.79 + 7.7i along c."]}, "run_times": {"this_property": ["r²SCAN single point with independent-particle optics (10 atoms, 256 k-points, 128-point k-mesh for the optics, 187 bands, k·p interpolation between the k-points): 2.8 min on 4 vCPUs (AMD EPYC)."]}}